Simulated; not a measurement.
{"formula": "ZnTe", "space_group": "F-43m", "property": "point defect", "of": {"defect": "F on Te's site"}, "method": {"name": "HSE06 supercell at one k-point, with the atoms relaxed from where r²SCAN+rVV10 left them after a search in PBEsol, and corrected for its size, with r²SCAN+rVV10's changes of energy in a larger supercell of 128 atoms", "program": "VASP 6.6.1, with our DFT code for the band gap and the permittivities, and pydefect 0.10.1 for the correction", "known_error": "Twenty donors' levels were 0.13 eV from measured ones on average, but the eight deeper than 0.1 eV were 0.3 off and the worst 1.2; those tests had no larger supercell and no relaxation in the hybrid."}, "notes": ["Charges from +1 to −1 were calculated, in a supercell of 54 atoms whose images lie 12.9 Å apart. There, at one mean-value k-point, away from Γ, VASP relaxed nine defect structures with PBEsol, and then, with r²SCAN+rVV10, the best at each charge that the defect held. A relaxation stops, often at its first step in the second functional, once it is predicted to gain under 4 meV more in the first or 8 meV in the second, and that gain is counted. One that runs out of steps may have up to 50 meV left. The size correction (after Kumagai and Oba) uses a static permittivity of 10.3.", "Only the nearest neighbours are listed, so longer bonds may be left out.", "The remaining notes are on the crystal's structure and ground state.", "The gap in r²SCAN+rVV10 is typically 20 to 30% too narrow, by our tests.", "With spin–orbit coupling a gap in r²SCAN+rVV10 is usually too narrow, so it needn't be nearer the real one than the gap without."], "values": {"host_band_gap_eV": 2.32, "stable_charges": [1, -1], "transition_levels": [{"charges": "+1/-1", "above_valence_band_eV": 1.44, "below_conduction_band_eV": 0.88}]}, "structure": {"cell": {"a": 6.082}, "sites": [["Zn", "4a", 0, 0, 0], ["Te", "4c", 0.25, 0.25, 0.25]], "relaxed_in": "r²SCAN+rVV10", "starting_structure": "a measured one from the Crystallography Open Database"}, "ground_state": {"method": "r²SCAN+rVV10", "program": "our DFT code", "energy_above_hull_meV_per_atom": 0, "magnetic_order": "none"}, "notes_on_the_results": {"notes": ["VASP then relaxed the perfect cell and four of the defect's structures in HSE06, on the same lattice but without dispersion forces. The perfect cell's atoms hardly moved. The valence-band top is the perfect cell's highest level, moved by r²SCAN's step from its k-point to the true top, and the gap of 2.3 eV is HSE06's by our DFT code. These values leave out spin–orbit coupling, which narrows the ground state's gap by 0.28 eV.", "With r²SCAN+rVV10, VASP also relaxed the states that are stable or nearly so in a larger supercell, of 128 atoms whose images lie 17.2 Å apart, and corrected them likewise. That changed their energies by +0.01 eV at +1, +0.03 eV at 0 and −0.02 eV at −1. HSE06 wasn't run in that cell, and its energies at those charges are given the same changes.", "As the Fermi level rises through the gap, the defect's charge goes from +1 to −1. (+1/−1) lies 1.44 eV above the valence-band top and 0.88 eV below the conduction-band bottom. It takes more than one electron at once (negative U), and there the charge 0 lies 0.52 eV higher.", "Counting from the valence-band top, the study from r²SCAN+rVV10's energies, in the same gap, has (+1/−1) at 1.25 eV.", "At a charge of +1, it has 2 Zn at 2.01 Å, where Te had 4 Zn at 2.63 Å, and lies 0.8 Å off the site. At a charge of −1, it has 2 Zn at 2.01 Å, where Te had 4 Zn at 2.63 Å, and lies 1.1 Å off the site, and one Zn atom has moved 1.3 Å off its site.", "The defect's own relaxation in HSE06 gained 0.00 eV at +1, 0.01 eV at 0 and 0.01 eV at −1."]}, "run_times": {"this_property": ["Our DFT code, r²SCAN single point, 2 runs (2 atoms): 4 s (6×6×6 k-mesh) and 5 s (9×9×9 k-mesh) on 4 vCPUs (AMD EPYC).", "Our DFT code, r²SCAN single point with band energies, 3 runs (2 atoms): from 3 s (6×6×6 k-mesh, bands at 9 k-points) to 4 s (6×6×6 k-mesh, bands at 45 k-points) on 4 vCPUs (AMD EPYC), summing to 10 s.", "Our DFT code, HSE06 single point with band energies (2 atoms, 6×6×6 k-mesh, bands at 3 k-points): 14 s on 16 vCPUs (AMD EPYC).", "Our DFT code, r²SCAN DFPT Γ-point phonons, permittivity and Born charges with their ground state (2 atoms, 7×7×7 k-mesh, 7×7×7 k-mesh for the density and further k-points of its own for the field's response): 13 s on 4 vCPUs (AMD EPYC).", "pydefect, finite-size charge corrections, 16 runs: 2 to 3 s each on 4 vCPUs, summing to 39 s.", "Its runs, timed or not, include those on the perfect crystal, and the semilocal search for the defect's structures."]}}